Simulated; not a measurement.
{"formula": "Li6NiCo(CO3)2(PO4)2", "space_group": "Pm", "property": "refractive index and optical absorption", "method": {"name": "r²SCAN+U by independent particles, moved to HSE06's gap, without excitons, local fields, phonons or spin–orbit coupling", "program": "dft", "known_error": "We have no test on magnets, and in our tests on 54 other crystals with direct gaps over 1.2 eV, it missed the refractive index measured below the gap by 3% on average."}, "notes": ["In a magnet one shift for all transitions is crude, and those within an ion's own shell, which colour many such crystals, are missing.", "The onsets share the error of HSE06's gap. In our tests on 44 magnetic insulators of 3d metals, HSE06 missed the measured gap, mostly an edge of absorption, by 0.7 eV on average, and was usually too wide.", "The remaining notes are on the crystal's structure and ground state.", "In our tests on oxides, the gap in r²SCAN with a U missed measured ones by 0.5 eV on average, and was about as often too wide as too narrow.", "r²SCAN+U can choose the wrong magnetic order, or give one to a crystal that really has none."], "caution": "Some of these results are doubtful; see the notes after them.", "values": {"refractive_index_at_long_wavelengths": 1.64, "electronic_permittivity": 2.69, "refractive_index_at_589_nm": 1.66, "refractive_index_at_589_nm_by_polarisation": {"along b": 1.6, "at 25° from a": 1.66, "at 19° from c": 1.7}, "birefringence_at_long_wavelengths": 0.092, "birefringence_at_589_nm": 0.096, "abbe_number": 60, "onset_of_direct_absorption_at_1_per_μm_eV": 5.75, "onset_above_band_gap_eV": 0.86, "onset_of_direct_absorption_at_10_per_μm_eV": 6.06, "direct_absorption_at_589_nm_per_μm": 0, "efficiency_of_an_ideal_solar_cell_0.5_μm_thick_by_direct_absorption_percent": 0.0}, "structure": {"cell": {"a": 4.912, "b": 6.348, "c": 8.355, "beta": 96}, "sites": [["Li", "1a", 0, 0, 0], ["Li", "1b", 0.4093, 0.5, 0.2077], ["Li", "2c", 0.4712, 0.2362, 0.8306], ["Li", "2c", 0.9408, 0.2658, 0.3776], ["Ni", "1a", 0.4152, 0, 0.4348], ["Co", "1b", 0.9912, 0.5, 0.7719], ["C", "1a", 0.5272, 0, 0.1457], ["C", "1b", 0.8804, 0.5, 0.0645], ["P", "1a", 0.9387, 0, 0.6914], ["P", "1b", 0.4759, 0.5, 0.5138], ["O", "1a", 0.0459, 0, 0.5268], ["O", "1a", 0.2761, 0, 0.1746], ["O", "1a", 0.5972, 0, 0.0019], ["O", "1a", 0.6215, 0, 0.667], ["O", "1a", 0.7108, 0, 0.2689], ["O", "1b", 0.1309, 0.5, 0.0356], ["O", "1b", 0.372, 0.5, 0.6793], ["O", "1b", 0.6955, 0.5, 0.9418], ["O", "1b", 0.7932, 0.5, 0.536], ["O", "1b", 0.8108, 0.5, 0.2082], ["O", "2c", 0.0431, 0.1875, 0.7988], ["O", "2c", 0.3692, 0.3117, 0.4081]], "relaxed_in": "r²SCAN+U (U = 2.4 eV on Ni and 2.3 eV on Co)", "starting_structure": "a calculated one from the Materials Project"}, "ground_state": {"method": "r²SCAN+U", "program": "dft", "energy_above_hull_meV_per_atom": 52, "magnetic_order": "antiferromagnetic"}, "notes_on_the_results": {"notes": ["Every transition is moved up by 1.08 eV, which makes the least direct gap 4.92 eV, as in HSE06. The band gap in HSE06 is 4.89 eV, and without phonons nothing is absorbed between the two.", "The transition across r²SCAN+U's least direct gap is forbidden or nearly so: its Kane energy 2|p|²/m is under 0.01 eV. No transition at that point up to 3.0 eV higher has a mean Kane energy of 1 eV.", "Direct absorption that is under 1 per μm, but can still matter in a thick piece, begins at the least direct gap of 4.92 eV.", "Some polarisation reaches 1 per μm at 4.92 eV, but from 4.95 to 5.68 eV none does, and only at 6.09 eV do they all. The first polarisation lies at 37° from c and the last at 17° from a, 43° apart. In between, the strongest absorption falls back to 0.08 per μm, at 5.07 eV.", "Up to 12 eV, the mean ε₂, smoothed by 0.1 eV, has peaks of 0.84 at 6.1 eV, 0.81 at 7.1 eV and 2.7 at 9.1 eV.", "A weaker band lies below the main absorption, and the onset at 1 per μm may be either's."]}, "run_times": {"this_property": ["HSE06 single point with band energies (52 atoms, 12 k-points, bands at 4 k-points, spin-polarised): 6.9 min on 16 vCPUs (Intel Xeon).", "r²SCAN+U single point with independent-particle optics (52 atoms, 90 k-points, 45-point k-mesh for the optics, 301 bands, k·p interpolation between the k-points, spin-polarised): 10 min on 16 vCPUs (Intel Xeon).", "r²SCAN+U single point with independent-particle optics (52 atoms, 90 k-points, 1 k-point for the optics, 99 empty bands, spin-polarised): 20 min on 16 vCPUs (Intel Xeon).", "Together these used 10 vCPU-hours."]}}